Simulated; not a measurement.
{"formula": "RbBiCl14", "space_group": "P1", "property": "refractive index and optical absorption", "method": {"name": "r²SCAN+rVV10 by independent particles, moved to HSE06's gap, without excitons, local fields, phonons or spin–orbit coupling", "program": "dft", "known_error": "In our tests on 54 crystals with direct gaps over 1.2 eV, it missed the refractive index measured below the gap by 3% on average, while Abbe numbers were about a quarter too high, and absorption near the edge was often only half the measured."}, "notes": ["Local fields would lower the index and the absorption most for light polarised perpendicular to its layers. In our tests on four layered semiconductors, that index less the one within the layers was 0.2 to 0.6 too high, so a large birefringence may be half the real one, and a small one many times too small or of the wrong sign. If p, d or f levels of Bi form a band edge, spin–orbit coupling mixes them, which can brighten a weak or forbidden transition, though not one that parity forbids, and can shrink the spread between polarisations.", "The onsets share the error of HSE06's gap. In our tests on 150 semiconductors to which it gave 1 to 4 eV, HSE06 missed the measured gap by 0.3 eV on average, and was up to about 1 eV too narrow in ionic ones.", "Coordinates of k are in the reciprocal axes of the conventional cell.", "The remaining notes are on the crystal's structure and ground state.", "The gap of a halide in r²SCAN+rVV10 is typically 25 to 35% too narrow, by our tests."], "caution": "Some of these results are doubtful; see the notes after them.", "structure": {"cell": {"a": 8.79, "b": 8.949, "c": 8.636, "alpha": 82.14, "beta": 64.01, "gamma": 50.38}, "sites": [["Rb", "1a", 0, 0, 0], ["Bi", "1a", 1.1018, 0.4382, 0.2612], ["Cl", "1a", 0.0993, 0.2093, 0.6086], ["Cl", "1a", 0.0522, 0.7935, 0.6556], ["Cl", "1a", -0.0881, 0.1827, 0.3931], ["Cl", "1a", 0.2963, 0.0807, 0.1028], ["Cl", "1a", 0.1476, 0.318, 0.7584], ["Cl", "1a", 0.4454, 0.3317, 0.2584], ["Cl", "1a", 0.547, 0.6206, 0.9233], ["Cl", "1a", 0.1993, 0.5037, 0.954], ["Cl", "1a", 0.5628, 0.6967, 0.6889], ["Cl", "1a", 0.7477, 0.9033, -0.1469], ["Cl", "1a", 0.6203, 0.748, 0.3169], ["Cl", "1a", 0.4897, 0.6259, 0.3011], ["Cl", "1a", 0.8541, 0.8323, 0.3529], ["Cl", "1a", 0.6256, 0.2816, 0.6127]], "relaxed_in": "r²SCAN+rVV10", "starting_structure": "a calculated one from the Alexandria database"}, "values": {"refractive_index_at_long_wavelengths": 1.93, "electronic_permittivity": 3.72, "refractive_index_at_589_nm": 2.01, "refractive_index_at_589_nm_by_polarisation": {"at 51° from b": 1.78, "at 28° from c": 2.06, "at 16° from a": 2.17}, "birefringence_at_long_wavelengths": 0.319, "birefringence_at_589_nm": 0.388, "abbe_number": 15, "onset_of_direct_absorption_at_1_per_μm_eV": 3.77, "onset_above_band_gap_eV": 0.05, "onset_of_direct_absorption_at_10_per_μm_eV": 4.01, "direct_absorption_at_589_nm_per_μm": 0, "efficiency_of_an_ideal_solar_cell_0.5_μm_thick_by_direct_absorption_percent": 0.4}, "ground_state": {"method": "r²SCAN+rVV10", "program": "dft", "energy_above_hull_meV_per_atom": 47, "magnetic_order": "none"}, "notes_on_the_results": {"notes": ["Every transition is moved up by 1.05 eV, which makes the least direct gap 3.72 eV, as in HSE06. That is also its band gap.", "The transition across r²SCAN+rVV10's least direct gap, at the zone-boundary point k = (0.5, 0.5, 0), is weak: its Kane energy 2|p|²/m is 0.03 eV, as a mean over polarisations. The first transition at that point whose mean Kane energy is 1 eV or more lies 0.78 eV higher.", "Some polarisation reaches 1 per μm at 3.73 eV, and at 3.88 eV all of them do, a spread of 0.15 eV. The first polarisation lies at 31° from c and the last at 48° from b, 84° apart.", "Up to 11 eV, the mean ε₂, smoothed by 0.1 eV, has 6 peaks, of which the lowest in energy and the most prominent are 5.8 at 4.7 eV, 3.9 at 6.5 eV, 2.0 at 7.8 eV and 4.6 at 9.5 eV.", "Spin–orbit coupling, which is left out, narrows the least direct gap by 0.06 eV, and may move the onsets by as much.", "The remaining notes are on the crystal's structure and ground state.", "The crystal's relaxation moved far from the starting structure."]}, "run_times": {"this_property": ["HSE06 single point with band energies (16 atoms, 3×3×3 k-mesh, bands at 8 k-points): 58 s on 32 vCPUs (Intel Xeon).", "r²SCAN+rVV10 single point with independent-particle optics (16 atoms, 48 k-points, 143 bands, k·p interpolation between the k-points): 54 s on 16 vCPUs (Intel Xeon).", "r²SCAN+rVV10 single point with independent-particle optics (16 atoms, 48 k-points, 1 k-point for the optics, 35 empty bands): 70 s on 16 vCPUs (Intel Xeon).", "Together these used 64 vCPU-minutes."]}}